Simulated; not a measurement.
{"formula": "C6H10CdCl4N2", "space_group": "P2_1/c", "property": "relaxed structure and formation energy", "method": {"name": "r²SCAN+rVV10", "program": "dft", "known_error": "On molecular and organic crystals with hydrogen in our tests, none with a Hubbard U, it put 14 formation energies 0.1 eV per atom below their measured enthalpies, and made volumes 5% too small, on average. Its competing phases and elements may have used any of our builds. Put on one zero, their energies agreed within 0.13 meV per atom in nine of ten, but about one magnetic run in fifty ended in another state."}, "notes": ["The hull is built from a list of measured and predicted phases of these elements, in the same method. Most of those were relaxed by a learned potential and then loosely by DFT, which in a few left the potential's cell as it was.", "The formation energy leaves out zero-point energy, which matters with so much hydrogen, and in our tests those of compounds rich in N–H bonds lay 0.06 to 0.19 eV per atom below their measured enthalpies.", "An organic compound can lie far above the hull and still keep, since its bonds change only over high barriers.", "The groups are judged by their atoms' distances, and leave out bonds to metals.", "A label such as H1 counts that element's sites, in the structure's order.", "The formation energy is relative to N₂ molecules, H₂ molecules, hcp Cd, graphite and Cl₂ molecules.", "Our list of phases has no other structure of this formula, so none was compared.", "The gap in r²SCAN+rVV10 is typically 20 to 30% too narrow, by our tests."], "values": {"formation_energy_eV_per_atom": -0.461, "energy_above_hull_meV_per_atom": 124, "cohesive_energy_eV_per_atom": 4.19, "band_gap_eV": 4.17, "gap_is_direct": true, "least_direct_gap_eV": 4.17, "density_g_per_cm3": 2.19, "volume_Å3_per_atom": 12.02, "magnetic_order": "none", "covalent_groups_of_non_metals_per_formula_unit": {"C6H10N2": 1}, "dimensions_of_bonding": 2, "is_polar": false, "nearest_neighbours_Å": {"N–H": 1.04, "H–C": 1.08, "C–C": 1.39, "H–Cl": 2.14, "Cd–Cl": 2.55}, "neighbours": {"N": "3 H at 1.04 Å and 1 C at 1.46 Å", "H1, H2 and H3": "1 N at 1.04 Å, facing 1 Cl at 2.14 to 2.20 Å (N–H···Cl 154 to 171°)", "H4 and H5": "1 C at 1.08 Å", "Cd": "6 Cl (2 at 2.55, 2 at 2.66 and 2 at 2.67 Å) [CdCl₆ octahedron, angles 87 to 93°]", "C1": "2 C at 1.39 Å and 1 N at 1.46 Å", "C2 and C3": "1 H at 1.08 Å and 2 C at 1.39 Å (C–C–C 119°)", "Cl1": "1 H at 2.20 Å (bonded to another atom) and 2 Cd at 2.66 and 2.67 Å (Cd–Cl–Cd 151°)", "Cl2": "2 H at 2.14 and 2.15 Å (bonded to other atoms) and 1 Cd at 2.55 Å"}, "lowest_mixture_of_other_formulas": [{"formula": "NH4CdCl3", "space_group": "Pnma", "share_of_atoms": 0.391, "formation_energy_eV_per_atom": -0.954, "structure_is_from": "the Materials Project"}, {"formula": "NH4Cl", "space_group": "P-43m", "share_of_atoms": 0.261, "formation_energy_eV_per_atom": -0.706, "structure_is_from": "the Materials Project"}, {"formula": "C", "share_of_atoms": 0.239}, {"formula": "CH4", "space_group": "I-43m", "share_of_atoms": 0.109, "formation_energy_eV_per_atom": -0.258, "structure_is_from": "the Materials Project"}], "energy_above_that_mixture_meV_per_atom": 124}, "measured": ["The calculation began from the structure of COD 2004407 (Ye et al., Acta Crystallographica C, 1996, doi:10.1107/S0108270195007797).", "Measured: volume 12.26 Å³/atom (296 K, diffraction)."], "structure": {"cell": {"a": 10.398, "b": 7.354, "c": 7.246, "beta": 94.05}, "sites": [["N", "4e", 0.2376, 0.0348, 0.5696], ["H", "4e", 0.177, 0.552, 0.9916], ["H", "4e", 0.2102, 0.1682, 0.5386], ["H", "4e", 0.2235, 0.0182, 0.7095], ["H", "4e", 0.3356, 0.6892, 0.8257], ["H", "4e", 0.4327, 0.2156, 0.7382], ["Cd", "2a", 0, 0, 0], ["C", "4e", 0.3731, 0.0134, 0.5354], ["C", "4e", 0.4081, 0.6079, 0.9016], ["C", "4e", 0.4629, 0.1216, 0.6346], ["Cl", "4e", 0.0356, 0.6979, 0.8066], ["Cl", "4e", 0.2436, 0.0457, 1.0045]], "relaxed_in": "r²SCAN+rVV10", "before_relaxation": {"source": "a measured one from the Crystallography Open Database", "space_group": "P2_1/c", "cell": {"a": 10.408, "b": 7.401, "c": 7.336, "beta": 93.34}, "sites": [["N", "4e", 0.2366, 0.0291, 0.5627], ["H", "4e", 0.183, 0.58, 0.99], ["H", "4e", 0.205, 0.116, 0.519], ["H", "4e", 0.26, 0.007, 0.71], ["H", "4e", 0.348, 0.669, 0.837], ["H", "4e", 0.433, 0.186, 0.746], ["Cd", "2a", 0, 0, 0], ["C", "4e", 0.3727, 0.0109, 0.5321], ["C", "4e", 0.4105, 0.6036, 0.8979], ["C", "4e", 0.4601, 0.1164, 0.6333], ["Cl", "4e", 0.0367, 0.7043, 0.799], ["Cl", "4e", 0.2395, 0.0492, 0.9999]]}}, "notes_on_the_results": {"notes": ["DFT reaches this structure both by itself and after a learned potential has taken the relaxation's first steps. No distortion of lower symmetry was looked for, except any that an order of spins or orbitals brings, so the crystal may be unstable against one.", "Through its 6 Cl, Cd shares corners with 4 Cd (Cd–Cl–Cd 151°). That count leaves out N and C.", "The strongest bonds, judged by their lengths, form layers and separate C₆H₁₀N₂ groups, and the shortest contact between those is H–Cl at 2.14 Å. Between atoms other than H it is N–Cl at 3.12 Å.", "The relaxed crystal is itself among the listed phases, and the Materials Project or the COD lists a sample in its space group.", "No moments survive from a start with parallel spins.", "The band gap is direct, at Γ."]}, "run_times": {"relaxation_and_ground_state": ["The learned potential PET-MAD, first guess at the structure, which DFT may not use (46 atoms): 24 s on 4 vCPUs (AMD EPYC).", "r²SCAN+rVV10 single point, 2 runs (46 atoms, spin-polarised): 13 s (24 k-points) and 25 s (18 k-points) on 16 vCPUs (AMD EPYC).", "r²SCAN+rVV10 relaxation, 4 runs (46 atoms): from 12 s (12 k-points, 5 steps) to 25 s (24 k-points, 10 steps) on 16 vCPUs (AMD EPYC), summing to 66 s.", "r²SCAN+rVV10 single point with band energies, 2 runs (46 atoms, 24 k-points): 12 s (bands at 20 k-points) and 17 s (bands at 53 k-points) on 16 vCPUs (AMD EPYC).", "Together these used 37 vCPU-minutes."]}}